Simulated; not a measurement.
{"formula": "MgMn4GaC2", "space_group": "P-6m2", "property": "altermagnetism and spin splitting", "method": {"name": "r²SCAN", "program": "dft", "known_error": "Its classing of a given order agreed with a second analysis for all 137 antiferromagnets in our tests, and r²SCAN overstated the largest splitting by 40% in the one metal that we set against photoemission (Yang et al., arXiv:2405.12575)."}, "notes": ["The remaining notes are on the crystal's structure and ground state.", "r²SCAN can give a metal moments that are too large, or that the real one lacks, and can choose the wrong order."], "values": {"is_altermagnet": true, "largest_spin_moment_within_a_sphere_μB": 2.55, "wave_type": "g", "mean_splitting_in_the_top_1_eV_of_filled_states_eV": 0.017, "mean_splitting_in_the_bottom_1_eV_of_empty_states_eV": 0.024, "largest_splitting_in_those_filled_states_eV": 0.137, "largest_spin_polarisation_of_a_current_percent": 0, "is_clearly_below_other_sorts_of_order": null, "best_other_order_less_best_altermagnet_meV_per_magnetic_atom": 4.9}, "structure": {"cell": {"a": 2.928, "c": 13.023}, "sites": [["Mg", "1a", 0, 0, 0], ["Mn", "2g", 0, 0, 0.3427], ["Mn", "2h", "1/3", "2/3", 0.1816], ["Ga", "1d", "1/3", "2/3", 0.5], ["C", "2i", "2/3", "1/3", 0.2596]], "relaxed_in": "r²SCAN", "starting_structure": "a calculated one from the Open Quantum Materials Database"}, "ground_state": {"method": "r²SCAN", "program": "dft", "energy_above_hull_meV_per_atom": 28, "magnetic_order": "antiferromagnetic"}, "notes_on_the_results": {"notes": ["In the calculated order, spins are parallel out to 3.98 Å, and opposed in all of the Mn1–Mn1 pairs at 4.10 Å and in all of the Mn2–Mn2 pairs at 4.73 Å. An element's sites are numbered as they come in the structure. The real crystal's pattern can be another.", "It is an altermagnet, of g-wave type. No translation or inversion takes one spin's atoms to the other's, but a sixfold rotoinversion does. So the two spins' bands are split, with a sign that changes across four surfaces through Γ. Of the orders that were searched, the best that isn't an altermagnet lies 4.9 meV per Mn higher. That compares the best order of each sort on the structure and k-points of the search's rougher runs, and so leaves out what each gains by relaxing. The two oppose about the same shares of the near pairs of spins, so a list of orders by those shares may show them as one. An order that alternates from cell to cell is no altermagnet. For each of the 3 distinct ways to double the cell, the one that is most like this order was also run, with no atom moved from this order's own relaxed structure. The lowest of those, which alternates across the (001) planes, lies 7.1 meV per Mn higher. The energy that is given for the best other order counts the lowest of the doubled cells too.", "The splittings leave out spin–orbit coupling, and are between each band and the same band of the other spin at its k-point. A mean splitting is over a mesh of 1,009 k-points that is skewed to keep off the planes where symmetry allows no splitting. The largest splitting found in the top 1 eV of the filled states is 0.14 eV, between −1.11 and −0.97 eV from the Fermi level, at a point near k = (0.27, 0.18, 0.2). Bands are paired in order of energy, which understates a splitting where they cross. By its symmetry, a current is unpolarised in every direction. Here k is in the reciprocal axes of the conventional cell."]}, "run_times": {"this_property": ["r²SCAN single point with band energies (8 atoms, 1,156 k-points, bands at 504 k-points, spin-polarised): 57 s on 16 vCPUs (Intel Xeon).", "r²SCAN single point (8 atoms, 784 k-points, spin-polarised): 51 s on 4 vCPUs (Intel Xeon).", "r²SCAN single point, 3 runs (16 atoms, 392 k-points, spin-polarised): 21 to 44 s each on 16 vCPUs (Intel Xeon), summing to 97 s.", "Together these used 44 vCPU-minutes."]}}